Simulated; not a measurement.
{"formula": "RbAl3P6O20", "space_group": "C222_1", "property": "orbital make-up of the electronic states", "method": {"name": "r²SCAN, with Löwdin's projections of the states", "program": "our DFT code", "known_error": "In our tests on 61 crystals, our DFT code and VASP agreed within 0.05 eV on a centre and 1 point on a share nine times in ten, but another choice of orbitals often changes a share by 10 to 60% of itself, and typically moves a centre by 0.1 eV, or by 0.3 for an early metal's d and 0.7 for a metal's p."}, "notes": ["Our DFT code projects the states on free atoms' orbitals, made orthogonal by Löwdin's method, and our own script averages over energy, so counts and shares are approximate.", "A shell's centre is the mean energy of the middle 80% of its filled states, over all its element's atoms, and its marks are the means around their 10% and 90% points. Its count includes its share of the bonds, so a formally empty shell has one too.", "What a shell has below the lowest energy that is counted, as in the 2s bands of N, O and F, is left out, so its count can be short.", "Energies are from the valence-band top, and states are counted down to −12 eV, or −17 for Rb 4p. A shell may have gaps between its marks, so its centre is a mean and needn't be a level. Weight in a distant band can pull a mark far out, and the centre too.", "The shares of the highest filled and the lowest empty state are means over any states that are degenerate with them. Those within 0.3 eV can differ, since a flatter band nearby can outweigh that state.", "These states are calculated without spin–orbit coupling, which would split Rb 4p.", "The remaining notes are on the crystal's structure and ground state.", "The gap in r²SCAN is typically 20 to 30% too narrow, by our tests."], "caution": "Some of these results are doubtful; see the notes after them.", "values": {"filled_shells": {"Rb 4p": {"electrons_per_atom": 6.0, "centre_eV": -8.02, "lower_mark_eV": -8.1, "upper_mark_eV": -7.8}, "Al 3p": {"electrons_per_atom": 0.7, "centre_eV": -5.22, "lower_mark_eV": -7.7, "upper_mark_eV": -2.2}, "P 3p": {"electrons_per_atom": 1.1, "centre_eV": -5.51, "lower_mark_eV": -8.8, "upper_mark_eV": -2.1}, "O 2p": {"electrons_per_atom": 5.1, "centre_eV": -2.96, "lower_mark_eV": -7.2, "upper_mark_eV": -0.6}}, "shares_within_0.3_eV_of_the_valence_band_top_percent": {"O 2p": 97, "P 3p": 1, "the rest": 2}, "shares_within_0.3_eV_of_the_conduction_band_bottom_percent": {"O 2p": 4, "Al 3p": 3, "P 3p": 1, "the rest": 92}, "shares_of_the_highest_filled_state_percent": {"O 2p": 98, "the rest": 1}, "shares_of_the_lowest_empty_state_percent": {"O 2p": 2, "Al 3p": 1, "P 3p": 1, "the rest": 96}}, "structure": {"cell": {"a": 9.909, "b": 12.928, "c": 11.96}, "sites": [["Rb", "4a", 0.0231, 0, 0], ["Al", "4a", 0.6324, 0, 0], ["Al", "4b", 0, 0.2069, 0.25], ["Al", "4b", 0, 0.748, 0.25], ["P", "8c", 0.0531, 0.2939, 0.4889], ["P", "8c", 0.2299, 0.3642, 0.3176], ["P", "8c", 0.2361, 0.4318, 0.7767], ["O", "8c", 0.0113, 0.2108, 0.4076], ["O", "8c", 0.0348, 0.3903, 0.0164], ["O", "8c", 0.0737, 0.2525, 0.6042], ["O", "8c", 0.1216, 0.1452, 0.7975], ["O", "8c", 0.1271, 0.3529, 0.7861], ["O", "8c", 0.128, 0.1028, 0.238], ["O", "8c", 0.1363, 0.3079, 0.242], ["O", "8c", 0.1901, 0.484, 0.3162], ["O", "8c", 0.2004, 0.3351, 0.445], ["O", "8c", 0.2459, 0.4917, 0.8877]], "relaxed_in": "r²SCAN", "starting_structure": "a measured one from the Crystallography Open Database"}, "ground_state": {"method": "r²SCAN", "program": "our DFT code", "energy_above_hull_meV_per_atom": 0, "magnetic_order": "none"}, "notes_on_the_results": {"notes": ["The highest energy at which Rb 4p holds most of the states is −7.89 eV, with no empty range between that and the next filled states.", "The rest of the states lies in shells that aren't named, such as most elements' outer s, or in no orbital, as between the atoms. At the conduction-band bottom it is so large that the named shells are a poor description. Most metals' empty p shells aren't projected on, so their neighbours' counts and shares take in part of that weight."]}, "run_times": {"this_property": ["Our DFT code, r²SCAN single point with density of states (60 atoms, 48 k-points, 245-point k-mesh for the density of states): 4.3 min on 16 vCPUs (AMD EPYC)."]}}